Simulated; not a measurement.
{"step": "SiH4* → SiH3* + H*", "covered_by": "Ni*, 18 in the cell, or 15.6 a nm²", "face": "NiSi₂(111)", "about": "Part of a network of reactions for the thermal atomic layer deposition of NiSi2 on itself. The slab was cut from the crystal at rev-vdW-DF2's lattice (a = 5.437 Å), and is 10.9 Å thick, with its lowest 50% of atoms held and Si outermost. In rev-vdW-DF2 it had the lowest surface energy of 18 endings of 9 low-index faces that aren't polar, each in its smallest cell, at chemical potentials midway between those of the film's equilibria with its two neighbouring solids. In rev-vdW-DF2's tests of this slab with Cl, CO and an adatom, a finer k-mesh than the energies' moved an energy of adsorption by up to 0.02 eV (2.5%), a wider cell (where the site was the same) by 0.009 eV (1.1%), and more held layers by 0.01 eV (1.2%), where the percentages are of those energies' mean size.", "method": "Plane-wave PAW DFT in our DFT code. rev-vdW-DF2 made the structures and vibrations, from starts that learned potentials proposed, and r²SCAN+rVV10, optB88-vdW and RPBE are single points on those structures. optB88-vdW is close kin to rev-vdW-DF2, so their agreement shows little. RPBE has no dispersion, so it binds large fragments too weakly, to the slab and to each other. A star marks what is adsorbed. Energies are electronic, with no zero-point energy unless they say so. PET-MAD ran with D3 dispersion. The slab is Ni36Si72, with its lowest 54 atoms held, in a cell of 1.15 nm² by 27.5 Å, with a dipole correction. Its k-mesh is 2×2 shifted for structures and 3×3 shifted for energies, which are extrapolated from a Gaussian smearing of 0.2 eV. Each energy had a search for lower electronic states. rev-vdW-DF2's also tested for a magnet, and the other methods have spin only where it found one. But r²SCAN+rVV10, which favours magnets, was tried with spin on this layer in any case. In a bond or a structure the slab's atoms are marked (s) and the layer's (l), and z is from the slab's highest atom under the layer alone. Atoms count as bonded within 1.22 times the sum of their covalent radii plus 0.1 Å, and hollows of different stacking aren't told apart. Wavenumbers are with the slab held still, so by the reduced mass the stretch of a bond to one of its atoms is too low, by up to about half where that atom is much the lighter. The layer is held still too, so the stretch of a heavy atom's bond to one of its light atoms can be several times too low. The layer serves as the surface. Its atoms stay near their places in the lowest arrangement found in which all touch the slab, and none of the slab's moves by over about 1.8 Å. Each energy is taken against that layer alone. Whatever the equation names is added to the whole layer. Whether such a layer would form, or last at a process's temperature, isn't tested here. Each reactant and product is at its lowest found, in a cell of its own with the whole layer.", "the_layer_alone_in_rev-vdW-DF2": {"copies_by_their_bonds": {"Ni to 3 Ni and 4 Si": 9, "Ni to 1 Ni and 3 Si": 9}, "contacts_of_bonding_length_between_copies": {"Ni–Ni": 27}, "it_rebuilds_the_face": "It moves atoms of the slab by up to about 1.4 Å."}, "search": "The learned potential PET-MAD began 18 scans and 40 guesses with the bonds half made, and refined the lowest. DFT tried 3 of its lowest paths, and a lower one may exist. Moves between sites are taken to be faster than the step.", "known_errors": ["Against 15 barriers of small molecules on Ru, Rh, Ir and NiAl, derived from measurements (three are those of functionals that match molecular beams, one of them RPBE), the mean absolute error was 0.41 eV (46% of the mean size) in rev-vdW-DF2, 0.50 (55%) in r²SCAN+rVV10, 0.35 (39%) in optB88-vdW and 0.16 (18%) in RPBE. On average rev-vdW-DF2 put the 7 from the gas 0.56 eV (77%) too low, the 5 splittings on the surface 0.29 eV (31%) too low and the 3 recombinations 0.28 eV (22%) too high. In rev-vdW-DF2, 29 differences between them of over 0.2 eV (0.87 on average) were 58% off, and 86% had the right sign. So rev-vdW-DF2 missed our pass mark (0.2 eV and 25%, with differences under 50% off and 85% right in sign). RPBE met it. Trends between faces are barely tested. No measured case had a halogen, a precursor or a large ligand, or was on Mo or a silicide.", "That check is of clean faces. Among spectators only two values were checked, water's binding among O on Ru and CO's barrier to burning among O on Rh (with 0.44 of a layer, against the measured 0.5), and the mean absolute error was 0.18 eV (20% of the mean size) in rev-vdW-DF2, 0.33 (37%) in r²SCAN+rVV10, 0.18 (21%) in optB88-vdW and 0.27 (30%) in RPBE. These are too few for a pass.", "A lower arrangement may exist. A fragment that is no step's reactant has seldom had such a start.", "Of 161 random states and tops on covered faces, a search twice as long from another seed found one lower by over 0.1 eV for 29 (18%), by 1.12 eV at most, and only a higher one for 25. It found one for 1 of the 2 that had none.", "In 14 random cases with no spin in the narrower cells, VASP's r²SCAN+rVV10 gave the saddles' heights over their two ends within 0.008 eV of this program's on average (1.0% of their mean size), and 0.04 eV at worst."], "outcome": "The top is a saddle that was converged on DFT's forces, with a negative curvature along its mode. DFT relaxations from its two sides gave the structures before and after it. Those could stop at 0.05 eV/Å, so either may be a shelf and no true minimum.", "top_above_the_reactants_eV": {"covered": {"rev-vdW-DF2": 0.1, "r²SCAN+rVV10": 0.19, "optB88-vdW": 0.03, "RPBE": 0.12, "range": "0.16 eV, 145% of their mean size (0.16 eV without RPBE)"}, "clean": {"rev-vdW-DF2": 0.81, "r²SCAN+rVV10": 0.76, "optB88-vdW": 0.89, "RPBE": 0.96}}, "top_above_the_free_molecule_eV": {"covered": {"rev-vdW-DF2": -1.48, "r²SCAN+rVV10": -1.82, "optB88-vdW": -1.24, "RPBE": -0.8, "range": "1.02 eV, 76% of their mean size (0.58 eV without RPBE)", "signs": "agree"}, "clean": {"rev-vdW-DF2": 0.61, "r²SCAN+rVV10": 0.56, "optB88-vdW": 0.63, "RPBE": 1.05}}, "top_above_the_products_eV": {"covered": {"rev-vdW-DF2": 0.27, "r²SCAN+rVV10": 0.42, "optB88-vdW": 0.16, "RPBE": 0.23, "range": "0.26 eV, 96% of their mean size (0.26 eV without RPBE)"}, "clean": {"rev-vdW-DF2": 1.54, "r²SCAN+rVV10": 1.73, "optB88-vdW": 1.6, "RPBE": 1.56}}, "reaction_energy_eV": {"covered": {"rev-vdW-DF2": -0.16, "r²SCAN+rVV10": -0.23, "optB88-vdW": -0.13, "RPBE": -0.11, "range": "0.12 eV, 76% of their mean size (0.10 eV without RPBE)", "signs": "agree"}, "clean": {"rev-vdW-DF2": -0.73, "r²SCAN+rVV10": -0.96, "optB88-vdW": -0.71, "RPBE": -0.6}}, "rise_of_the_top_from_the_clean_face_eV": {"rev-vdW-DF2": -2.09, "r²SCAN+rVV10": -2.38, "optB88-vdW": -1.88, "RPBE": -1.86, "range": "0.52 eV, 25% of their mean size (0.50 eV without RPBE)", "signs": "agree"}, "rates": {"about": "By transition-state theory, at kT/h over the highest in free energy of the top and the two sides, with no tunnelling, diffusion or count of equivalent paths. Where two fragments meet, a constant is per site, and is to be multiplied by both coverages. The adsorbate's atoms vibrate harmonically on a rigid slab, with imaginary modes and those under 50 cm⁻¹ raised to that, which understates the entropy of what is loosely bound. They leave out the layer's own vibrations and the entropy of its arrangements.", "°C": [200, 300, 400], "forward": {"rev-vdW-DF2_zero_point_change_to_the_top_eV": 0.0, "rev-vdW-DF2_prefactor_over_the_top_at_300_°C_per_s": "3.5e+12", "log10_rate_constant_per_s": {"rev-vdW-DF2": [11.5, 11.7, 11.8], "r²SCAN+rVV10": [10.6, 10.9, 11.2], "optB88-vdW": [12.3, 12.3, 12.4], "RPBE": [11.4, 11.6, 11.7], "range": [1.7, 1.4, 1.2], "range_without_RPBE": [1.7, 1.4, 1.2]}}, "backward": {"rev-vdW-DF2_zero_point_change_to_the_top_eV": -0.01, "rev-vdW-DF2_prefactor_over_the_top_at_300_°C_per_s": "2.2e+13", "log10_rate_constant_per_s": {"rev-vdW-DF2": [10.6, 11.1, 11.5], "r²SCAN+rVV10": [9.0, 9.8, 10.4], "optB88-vdW": [11.7, 12.0, 12.3], "RPBE": [11.0, 11.5, 11.8], "range": [2.7, 2.2, 1.9], "range_without_RPBE": [2.7, 2.2, 1.9]}}, "from_the_gas": {"about": "Of an ideal gas that is trapped at every collision, and then either leaves or takes this step, on 15 sites a nm².", "collisions_per_site_and_s_at_10_Pa": [14000.0, 13000.0, 12000.0], "log10_chance_per_collision": {"rev-vdW-DF2": [0.0, 0.0, 0.0], "r²SCAN+rVV10": [0.0, 0.0, 0.0], "optB88-vdW": [0.0, 0.0, 0.0], "RPBE": [0.0, 0.0, 0.0], "range": [0.0, 0.0, 0.0], "range_without_RPBE": [0.0, 0.0, 0.0]}}}, "in_rev-vdW-DF2": {"apart": {"SiH4*": "Si to 4 Ni; H to 1 Ni (×3)", "H*": "H to 1 Ni and 1 Si", "SiH3*": "Si to 4 Ni and 3 Si; H to 1 Ni (×3)"}, "along_the_path": {"before": {"eV_against_the_top_on_the_structures_mesh": -0.09, "parting_Si1–H5_Å": 1.73, "bonded": "Si to 3 Ni and 1 Si; H to 1 Ni (×3)"}, "top": {"eV_against_the_top_on_the_structures_mesh": 0.0, "parting_Si1–H5_Å": 2.42, "bonded": "Si to 3 Ni and 1 Si; H to 1 Ni (×3)"}, "after": {"eV_against_the_top_on_the_structures_mesh": -0.01, "parting_Si1–H5_Å": 2.69, "bonded": "Si to 3 Ni and 1 Si; H to 1 Ni (×2); H to 1 Ni and 1 Si"}}, "at_the_top": {"bonds_to_the_slab_Å": {"Si1–Ni(l)": [2.32, 2.39, 2.46], "Si1–Si(s)": [2.66], "H2–Ni(l)": [1.58], "H3–Ni(l)": [1.6], "H5–Ni(l)": [1.5]}, "own_bonds_Å": {"Si1–H2": 1.69, "Si1–H3": 1.67, "Si1–H4": 1.5}, "bader_charge_e": -0.09, "bader_charges_e": {"Si1": 1.7, "H2": -0.49, "H3": -0.52, "H4": -0.6, "H5": -0.18}, "work_function_eV": {"the_layer_alone": 4.96, "with_it": 4.92}, "wavenumbers_cm-1": "240i 145 184 273 356 390 505 576 639 1152 1230 1541 1582 1815 2097", "structure_Å": "Si1 0.00 0.00 1.93; H2 0.35 -1.64 2.14; H3 1.50 0.70 2.15; H4 -0.31 0.13 3.39; H5 -1.59 1.82 1.87; Si(s) 0.10 0.02 -0.73; Ni(l) -1.63 0.99 0.62; Ni(l) 1.81 1.03 0.62; Ni(l) 0.09 -2.00 0.63"}}, "notes": ["SiH4* is bound differently on the clean face (no bond to the slab), so the two faces' values are of unlike states."], "run_times": ["a search for a fragment's layers with the learned potential PET-MAD (135 atoms): 3,081 s on 16 vCPUs (AMD EPYC).", "anneals by molecular dynamics, and relaxations with a learned potential, and not DFT (126 atoms): 50 s on one shared H100.", "relaxations with a learned potential, and not DFT (126 atoms): 1 s on one shared H100.", "rev-vdW-DF2 relaxation of a slab in our DFT code, 3 runs (126 atoms): 175 to 209 s each on 16 vCPUs (AMD EPYC, Intel Xeon).", "rev-vdW-DF2 single point on a slab in our DFT code, with a search for lower electronic states, 3 runs (126 to 131 atoms): 46 to 687 s each on 16 vCPUs (AMD EPYC, Intel Xeon).", "a search for a fragment's poses with the learned potential PET-MAD (131 atoms): 448 s on 16 vCPUs (AMD EPYC).", "a search for a step's saddles with the learned potential PET-MAD (131 atoms): 2,454 s on 16 vCPUs (Intel Xeon).", "rev-vdW-DF2 search for a saddle and its ends in our DFT code, with the learned potential PET-MAD choosing the steps (131 atoms): 1,856 s on 16 vCPUs (Intel Xeon).", "r²SCAN+rVV10 single point on a slab in our DFT code, with a search for lower electronic states, 2 runs (126 to 131 atoms): 200 to 280 s each on 16 vCPUs (AMD EPYC).", "optB88-vdW single point on a slab in our DFT code, with a search for lower electronic states, 2 runs (126 to 131 atoms): 78 to 87 s each on 16 vCPUs (AMD EPYC, Intel Xeon).", "RPBE single point on a slab in our DFT code, with a search for lower electronic states, 2 runs (126 to 131 atoms): 69 to 102 s each on 16 vCPUs (AMD EPYC, Intel Xeon).", "r²SCAN+rVV10 single point on a slab in our DFT code, with a search for lower electronic states, 2 runs (126 to 131 atoms): 317 to 407 s each on 32 vCPUs (AMD EPYC).", "rev-vdW-DF2 force constants of an adsorbate by finite differences in our DFT code (131 atoms): 774 s on 16 vCPUs (Intel Xeon)."]}